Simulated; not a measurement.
{"material": "amorphous Hf₈₁Si₁₀Zr₉ oxide", "family": "amorphous high-κ oxides", "design": {"base": "Hf", "second": "Si", "second_percent": 10, "third": "Zr", "third_percent": 9, "fourth": null, "fourth_percent": 0, "nitrogen": 0}, "nominal_atomic_percent": {"Hf": 27.0, "O": 66.67, "Si": 3.33, "Zr": 3.0}, "method": "One cell of this glass, which learned potentials quenched from the melt and DFT then relaxed. One cell's values scatter about the glass's. Springs kept the hot anions from pairing. So fast a quench leaves more disorder than a real glass has, and the composition may really crystallise or unmix. VASP then calculated the cells in r²SCAN+rVV10 at one k-point, without spin. A cell counts as relaxed if no force is over 0.15 eV/Å. A learned potential proposes how the ions follow a strain or a field, and directions in which it slides are pinned. That can leave one cell's modulus a fifth too high. The moduli are Voigt's averages, an upper bound. Neighbours are counted within 1.32 times the cation's usual distance to its three nearest anions, and their means are over the cations. The mean bond length averages each kind of bond's median. The formation energy is from the elements' crystals and molecules, whose runs had their own cutoff and k-meshes, with no correction. The electrons' responses are plain r²SCAN's. The spectrum is of independent electrons on a finer mesh, with the empty bands raised by HSE06's shift. Tauc's line is fitted where α is 30,000 to 200,000 per cm, and no gap is given where it ends well below the cells' lowest transitions. The index is at 633 nm, from ε∞ in a finite field, with that spectrum's dispersion.", "check_against_measurements": {"summary": "Against measurements on dense films and bulk glasses of oxides and oxynitrides, this method's mean error, and its root-mean-square error in a change, were: density 1% low and 5% (45 cases); Young's modulus 18% low and 21% (29 cases); index 1% high and 3% (34 cases); dielectric constant κ 3% low and 37% (76 cases); Tauc gap 13% low and 23% (31 cases, and 1 with no value). Over amorphous materials of all sorts, they were 1% high and 2% for 50 bond lengths, and 1% high and 13% for 53 coordination numbers. No formation energy or thermal conductivity was compared.", "properties": {"density": {"bar": "met", "least_change_taken_as_resolved": "12%"}, "Young's modulus": {"bar": "missed, with an error in a change of 21% (23% among films), against a bar of 11% and 64% for predicting no change", "least_change_taken_as_resolved": "26%"}, "refractive index": {"bar": "missed, with an error in a change of 4.1% among films, against a bar of 3.5% and 19% for predicting no change", "least_change_taken_as_resolved": "7%"}, "dielectric constant κ": {"bar": "missed, with an error in a change of 37% (45% among films), against a bar of 15% and 90% for predicting no change", "least_change_taken_as_resolved": "57%"}, "Tauc gap": {"bar": "missed, with an error in a change of 23%, against a bar of 9% and 39% for predicting no change", "least_change_taken_as_resolved": "26%"}, "mean bond length": {"bar": "missed, with an error in a change of 2.7% among films, against a bar of 2% and 22% for predicting no change", "least_change_taken_as_resolved": "4%"}, "mean coordination number": {"bar": "missed, with an error in a change of 13% (15% among films), against a bar of 10% and 69% for predicting no change", "least_change_taken_as_resolved": "17%"}}}, "atoms_in_the_cell": {"Hf": 27, "O": 66, "Si": 3, "Zr": 3}, "density_g_per_cm3": 8.741, "youngs_modulus_gpa": 139.186, "mean_coordination": 6.394, "mean_bond_length_angstrom": 2.097, "formation_energy_ev_per_atom": -3.652, "static_dielectric_constant": 20.721, "refractive_index": 2.082, "tauc_gap_ev": 5.305, "bulk_modulus_gpa": 136.772, "shear_modulus_gpa": 52.31, "electronic_dielectric_constant": 4.213, "hse06_gap_between_levels_at_gamma_ev": 5.056, "failures": [], "structure_from_the_learned_potential": {"cubic_cell_side_angstrom": 10.608, "positions_angstrom": {"Hf": [[4.638, 3.372, 4.249], [1.622, 10.055, 1.544], [4.929, 4.884, 9.26], [10.031, 1.585, 7.375], [2.318, 4.175, 1.19], [7.419, 3.49, 7.076], [2.784, 7.256, 9.75], [9.523, 7.531, 9.247], [3.482, 6.385, 3.091], [9.223, 9.553, 2.718], [6.052, 8.255, 4.189], [10.346, 5.666, 5.305], [2.393, 1.804, 9.314], [4.778, 10.152, 0.875], [7.013, 7.058, 1.271], [1.793, 8.604, 5.032], [7.504, 4.776, 3.852], [8.064, 4.464, 10.266], [7.288, 6.656, 6.745], [10.301, 2.131, 3.858], [7.116, 1.826, 2.241], [0.302, 4.579, 8.743], [2.859, 5.612, 6.313], [9.743, 1.268, 0.41], [2.44, 1.798, 6.237], [10.137, 4.859, 2.16], [4.304, 9.11, 7.03]], "O": [[2.603, 8.978, 8.51], [0.591, 8.942, 6.697], [4.187, 5.538, 4.691], [3.821, 8.219, 4.026], [2.946, 10.23, 5.869], [5.716, 7.831, 6.344], [0.905, 5.429, 6.968], [8.407, 0.82, 3.719], [0.328, 4.012, 4.481], [6.409, 5.712, 10.358], [8.669, 2.227, 5.918], [8.903, 5.684, 8.66], [1.189, 2.848, 7.698], [6.178, 5.201, 7.559], [3.633, 4.201, 2.647], [10.28, 8.948, 4.489], [7.655, 8.26, 2.734], [6.373, 3.754, 5.279], [5.379, 6.82, 2.52], [9.073, 10.412, 6.682], [1.288, 0.521, 7.93], [7.822, 9.184, 5.103], [8.018, 5.283, 1.669], [7.484, 7.956, 8.497], [8.739, 7.496, 0.333], [4.772, 7.631, 8.87], [8.499, 4.969, 5.949], [4.129, 3.079, 9.741], [10.043, 4.725, 0.121], [3.365, 3.633, 6.033], [3.437, 0.527, 1.962], [0.881, 6.596, 9.419], [0.091, 8.819, 1.67], [6.627, 3.339, 9.137], [9.227, 7.49, 6.521], [3.831, 0.489, 9.965], [1.619, 6.578, 4.628], [6.168, 8.667, 0.165], [8.375, 0.131, 1.259], [3.062, 7.638, 6.444], [3.791, 1.476, 7.714], [9.377, 6.044, 3.605], [2.01, 9.852, 3.506], [0.029, 0.684, 2.437], [3.56, 5.682, 0.228], [5.818, 1.481, 3.93], [5.427, 10.063, 5.435], [8.803, 3.33, 3.172], [6.0, 1.162, 0.59], [5.722, 9.954, 8.481], [0.686, 3.156, 2.047], [3.254, 1.841, 4.366], [6.509, 1.635, 7.181], [3.311, 5.607, 8.272], [6.213, 3.636, 2.719], [3.006, 8.651, 0.684], [1.472, 5.752, 2.0], [8.334, 2.707, 0.691], [9.257, 3.359, 8.232], [1.599, 3.568, 10.006], [0.052, 9.169, 9.236], [0.571, 1.377, 5.496], [6.938, 6.513, 4.707], [9.398, 0.972, 9.162], [1.2, 0.872, 0.093], [5.52, 9.745, 2.739]], "Si": [[1.131, 9.526, 8.123], [6.116, 8.515, 9.159], [9.394, 9.014, 5.883]], "Zr": [[7.257, 0.597, 5.471], [5.459, 1.524, 9.037], [3.992, 10.605, 3.906]]}}, "structure_relaxed_by_dft": {"cubic_cell_side_angstrom": 10.579, "positions_angstrom": {"Hf": [[4.616, 3.36, 4.226], [1.655, 10.029, 1.552], [4.916, 4.886, 9.225], [10.018, 1.586, 7.381], [2.296, 4.145, 1.153], [7.4, 3.491, 7.029], [2.772, 7.226, 9.715], [9.502, 7.499, 9.251], [3.449, 6.349, 3.071], [9.23, 9.517, 2.646], [6.017, 8.215, 4.203], [10.309, 5.65, 5.251], [2.395, 1.796, 9.281], [4.774, 10.109, 0.87], [6.983, 7.056, 1.301], [1.789, 8.578, 5.009], [7.451, 4.759, 3.821], [8.003, 4.486, 10.214], [7.296, 6.649, 6.728], [10.177, 2.071, 3.947], [7.11, 1.815, 2.236], [0.289, 4.56, 8.682], [2.854, 5.597, 6.287], [9.867, 1.491, 0.551], [2.45, 1.78, 6.221], [10.053, 4.805, 2.116], [4.285, 9.086, 7.02]], "O": [[2.585, 8.945, 8.503], [0.59, 8.931, 6.667], [4.184, 5.517, 4.67], [3.795, 8.181, 4.024], [2.934, 10.195, 5.855], [5.679, 7.791, 6.349], [0.898, 5.384, 6.904], [8.377, 0.743, 3.735], [0.281, 3.978, 4.374], [6.36, 5.738, 10.336], [8.685, 2.222, 5.847], [8.826, 5.694, 8.592], [1.193, 2.844, 7.648], [6.152, 5.195, 7.518], [3.557, 4.173, 2.657], [10.233, 8.942, 4.462], [7.634, 8.266, 2.767], [6.349, 3.729, 5.259], [5.357, 6.794, 2.528], [9.071, 10.389, 6.705], [1.313, 0.521, 7.91], [7.774, 9.108, 5.215], [7.968, 5.274, 1.663], [7.483, 7.945, 8.472], [8.717, 7.494, 0.375], [4.761, 7.585, 8.867], [8.478, 4.953, 5.906], [4.099, 3.081, 9.731], [9.984, 4.753, 0.065], [3.363, 3.621, 6.031], [3.453, 0.538, 1.959], [0.87, 6.57, 9.357], [0.144, 8.764, 1.643], [6.584, 3.361, 9.096], [9.257, 7.434, 6.494], [3.835, 0.486, 9.936], [1.621, 6.542, 4.588], [6.172, 8.641, 0.171], [8.45, 0.265, 1.274], [3.031, 7.618, 6.436], [3.823, 1.466, 7.683], [9.331, 6.016, 3.565], [2.024, 9.826, 3.501], [0.073, 0.67, 2.495], [3.524, 5.656, 0.246], [5.813, 1.474, 3.921], [5.406, 10.023, 5.431], [8.703, 3.262, 3.155], [6.01, 1.146, 0.574], [5.702, 9.914, 8.459], [0.556, 3.075, 1.863], [3.25, 1.832, 4.354], [6.565, 1.606, 7.193], [3.283, 5.599, 8.255], [6.142, 3.644, 2.694], [3.039, 8.621, 0.691], [1.411, 5.684, 1.977], [8.273, 2.786, 0.697], [9.219, 3.379, 8.153], [1.551, 3.543, 9.952], [0.012, 9.162, 9.193], [0.581, 1.343, 5.51], [6.912, 6.487, 4.701], [9.578, 1.135, 9.257], [1.282, 0.885, 0.138], [5.507, 9.701, 2.73]], "Si": [[1.119, 9.502, 8.103], [6.108, 8.48, 9.136], [9.386, 8.984, 5.89]], "Zr": [[7.236, 0.557, 5.482], [5.46, 1.518, 9.028], [3.988, 10.571, 3.896]]}}, "run_times": ["melt and quench on the learned potential PET-MAD-S 1.6 (with VASP's single points, to correct its pressure), 6 runs (99 to 102 atoms): 3,829 to 8,338 s each on 4 vCPUs (AMD EPYC, Intel Xeon).", "r²SCAN+rVV10 relaxation in VASP, 6 runs (99 to 102 atoms): 359 to 936 s each on 16 vCPUs (AMD EPYC, Intel Xeon).", "r²SCAN response to a field in VASP, 4 runs (99 to 102 atoms): 1,202 to 1,828 s each on 16 vCPUs (AMD EPYC).", "r²SCAN+rVV10 force constants in VASP, 4 runs (99 to 102 atoms): 517 to 1,114 s each on 16 vCPUs (AMD EPYC, Intel Xeon).", "r²SCAN+rVV10 elastic constants in VASP, 5 runs (99 to 102 atoms): 779 to 1,365 s each on 16 vCPUs (AMD EPYC, Intel Xeon).", "HSE06 levels in VASP, 4 runs (99 to 102 atoms): 232 to 307 s each on 16 vCPUs (AMD EPYC, Intel Xeon).", "r²SCAN optical spectrum in VASP, 4 runs (99 to 102 atoms): 457 to 744 s each on 16 vCPUs (Intel Xeon).", "r²SCAN+rVV10 elastic constants in VASP, with no result: 1,584 s on 16 vCPUs (AMD EPYC)."]}